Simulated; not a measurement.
{"formula": "Co2Ni", "space_group": "Pnma", "property": "relaxed structure and formation energy", "method": {"name": "r²SCAN", "program": "dft", "known_error": "On magnetic metals in our tests, it missed measured formation enthalpies by 0.08 eV per atom and volumes by 2% on average. Its competing phases and elements may have used one too. Put on one zero, their energies agreed within 0.13 meV per atom in nine of ten, but about one magnetic run in fifty ended in another state."}, "notes": ["A learned potential took the relaxation's first steps, and DFT finished it. No distortion of lower symmetry was looked for, except any that an order of spins or orbitals brings, so the crystal may be unstable against one.", "The hull is built from a list of measured and predicted phases of these elements, in the same method. Most of those were relaxed by a learned potential and then loosely by DFT, which in a few left the potential's cell as it was.", "In our tests the cohesive energies of 22 transition metals missed by 0.4 eV per atom on average, and a compound carries its elements' errors in proportion.", "The states at the Fermi level are averaged over about 0.1 eV.", "A label such as Co1 counts that element's sites, in the structure's order.", "The formation energy is relative to ferromagnetic fcc Co (lower in r²SCAN than its usual form) and ferromagnetic fcc Ni.", "r²SCAN puts the magnetic metals Cr, Fe and Co too low in energy beside many of their compounds, so one that has been made can seem unstable, most of all where that element is among its competing phases. In our tests, the formation energies of CoSb, Co₂P, Zr₂Co, HfCo₂, FeGe, FeSi and Cr₃Si lay about 0.1 to 0.2 eV per atom above measured ones, but those of Pt's alloys with Cr or Fe (CrPt₃, FePt, FePt₃ and Fe₃Pt) lay about as far below.", "r²SCAN can give a metal moments that are too large, or that the real one lacks, and can choose the wrong order."], "structure": {"cell": {"a": 4.923, "b": 3.527, "c": 7.378}, "sites": [["Co", "4c", 0.1245, 0.25, 0.0847], ["Co", "4c", 0.1238, 0.25, 0.7532], ["Ni", "4c", 0.1234, 0.25, 0.419]], "relaxed_in": "r²SCAN", "before_relaxation": {"source": "a calculated one from the Alexandria database", "space_group": "Pnma", "cell": {"a": 4.96, "b": 3.541, "c": 7.438}, "sites": [["Co", "4c", 0.1226, 0.25, 0.0835], ["Co", "4c", 0.1249, 0.25, 0.7534], ["Ni", "4c", 0.1241, 0.25, 0.417]]}}, "values": {"formation_energy_eV_per_atom": 0.001, "energy_above_hull_meV_per_atom": 23, "cohesive_energy_eV_per_atom": 4.7, "band_gap_eV": 0.0, "states_at_fermi_level_per_eV_per_atom": 0.84, "unenhanced_sommerfeld_coefficient_mJ_per_K2_per_mol_of_atoms": 1.98, "density_g_per_cm3": 9.15, "volume_Å3_per_atom": 10.68, "magnetic_order": "ferromagnetic", "kind_of_order_is_decided_in_this_method": true, "net_moment_μB_per_formula_unit": 4.37, "dimensions_of_bonding": 3, "is_polar": false, "nearest_neighbours_Å": {"Co–Co": 2.45, "Ni–Ni": 2.45}, "neighbours": {"Co1": "7 Co (1 at 2.45, 2 at 2.46 and 4 at 2.49 Å) and 5 Ni (1 at 2.46, 2 at 2.47 and 2 at 2.48 Å) [cuboctahedron]", "Co2": "7 Co (1 at 2.45, 4 at 2.46 and 2 at 2.49 Å) and 5 Ni (1 at 2.47, 2 at 2.48 and 2 at 2.49 Å) [cuboctahedron]", "Ni": "2 Ni at 2.45 Å and 10 Co at 2.46 to 2.49 Å [cuboctahedron]"}, "lowest_mixture_of_other_formulas": [{"formula": "Co3Ni", "space_group": "P6_3/mmc", "share_of_atoms": 0.667, "formation_energy_eV_per_atom": -0.021, "structure_is_from": "the Materials Project"}, {"formula": "CoNi", "space_group": "Pmma", "share_of_atoms": 0.333, "formation_energy_eV_per_atom": -0.024, "structure_is_from": "our own calculations"}], "energy_above_that_mixture_meV_per_atom": 23}, "notes_on_the_results": {"notes": ["Another structure of this formula, one from Alexandria in space group Cmcm, lies 8 meV per atom below the crystal. That structure has a formation energy of −0.007 eV per atom and 10.6 Å³ per atom, and is listed with 6 atoms in its primitive cell. On its own mesh of k-points, that structure's gap is zero in r²SCAN."]}, "run_times": {"relaxation_and_ground_state": ["The learned potential PET-OMat, first guess at the structure, which DFT may not use (12 atoms): 12 s on 4 vCPUs (Intel Xeon).", "r²SCAN single point, 8 runs (12 atoms): from 17 s (105 k-points, spin-polarised) to 72 s (336 k-points, spin-polarised, light settings) on 4 vCPUs (AMD EPYC), summing to 6.0 min.", "r²SCAN single point, 20 runs (spin-polarised): from 14 s (12 atoms, 360 k-points, light settings) to 48 s (24 atoms, 350 k-points) on 16 vCPUs (AMD EPYC), summing to 9.4 min.", "r²SCAN relaxation, 5 runs (spin-polarised): from 23 s (12 atoms, 288 k-points, 7 steps) to 73 s (12 atoms, 288 k-points, 11 steps) on 16 vCPUs (AMD EPYC), summing to 3.9 min.", "r²SCAN single point, with its SCF unconverged (12 atoms, 336 k-points, spin-polarised, light settings): 11 min on 4 vCPUs (AMD EPYC).", "r²SCAN single point, 5 runs (spin-polarised, light settings): from 43 s to 2.5 min (both of those: 12 atoms, 336 k-points) on 16 vCPUs (AMD EPYC), summing to 7.6 min.", "r²SCAN single point, 2 runs (12 atoms, 336 k-points, spin-polarised, light settings): 1.7 to 6.7 min each on 4 vCPUs (AMD EPYC).", "r²SCAN single point with band energies (12 atoms, 700 k-points, bands at 318 k-points, spin-polarised): 46 s on 16 vCPUs (AMD EPYC).", "Together these used 7.5 vCPU-hours."]}}